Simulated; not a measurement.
{"material": "amorphous Al₀.₉Hf₀.₁O₁.₅₅ on monolayer MoS₂", "family": "amorphous insulators on monolayer channels", "design": {"channel": "MoS2", "host": "Al", "guest": "Hf", "share": 0.1, "nitrogen": 0}, "what": "one periodic stack of amorphous Al₀.₉Hf₀.₁O₁.₅₅ and monolayer MoS₂, with two interfaces", "formula": "Al46Hf5Mo12H8O83S24", "method": "A stack is periodic, with one perfect trigonal prismatic sheet of 12 formula units between the two faces of a film of the insulator. The film was melted and quenched alone by the learned potential PET-MAD, with every mass set to 25 u, and four hydrogens on each face, which extra anions balance (two H₂O in an oxide). Restraints kept it within 21 Å, the anions apart, and each hydrogen on an anion near its face. That potential, with D3's dispersion, laid the sheet on the film and set the stack's height. Then r²SCAN+rVV10 relaxed its atoms for up to about eight steps at Γ, and r²SCAN at one other k-point lined up the sheet and the film's middle by the potentials at their atoms. The insulator's edges are medians over 6 cells of the glass alone, which PET-MAD quenched and r²SCAN relaxed. They are from PBE0 with 1/ε∞ of exact exchange, in one snapshot of PET-MAD's zero-point and 300 K vibrations. The sheet is cut from the 2H crystal, as r²SCAN+rVV10 relaxes that. Its edges are the free sheet's in HSE06, each moved as spin–orbit coupling moves r²SCAN's. The code is our DFT code, but for the crystal, the spin–orbit shifts and the glass's ε∞, which are VASP's.", "check_against_measurements": {"summary": "This method failed its check, against 20 barriers for holes by photoemission on MoS₂ and WS₂ of one or more layers. A change of insulator was 1.31 eV off (root mean square), where 0.5 was allowed and predicting no change gives 1.28. The values were 1.0 eV off, and the worst, one each of TiO₂ and ZnO, 2.5 eV. Three changes of channel on silica were 0.95 eV off, against 0.57. Six conduction edges by internal photoemission were from 0.4 eV too low to 1.4 eV too high. These figures are from before hydrogen was tethered to the anions in the melt. The channel's gap, which the barrier for electrons subtracts, is unchecked, as are the density, the permittivity and the bonds.", "properties": {}}, "caveats": ["The barriers rest on the dipoles of the film's faces, which the potential and the assumed amount of hydrogen set, and the standard errors leave that out. The potential feels no long-range field, and nothing keeps a film unpolarised. So a stack's barriers are for the film's middle, between faces whose own can differ by 2 eV. An insulator that is grown on a sheet may meet it quite differently, and its screening of the sheet's gap isn't included.", "A stack has a gap if r²SCAN gives it over 0.3 eV at its one k-point. The others are averaged in, and the mean is unsound if they are the majority.", "By our own rule, a cell is partly crystallised if its cations' strongest Bragg peak is over half a perfect crystal's. Glassy ones have 0.15 to 0.4 of it, and some lie between.", "The hybrid's gaps of these glasses can miss those of real films by about 2 eV either way. Silica's is 9.9 eV against a measured 8.9 (Afanas'ev and Stesmans, 2000).", "The quick quench leaves defects in some films, such as molecules of water, or silicon with under four anions."], "against_photoemission": "This very pair wasn't compared. In the check's Al₂O₃ on monolayer MoS₂, the insulator's conduction edge over the channel's valence edge is 0.31 eV above one group's measured value, and the barrier for holes is 0.61 eV below one group's measured value. In the check's Al₂O₃ on multilayer MoS₂, the barrier for holes is within 0.1 eV of the median of 2 series of measurements (whose values span 0.0 eV). This design may miss by another amount.", "this_stack": {"electron_barrier_ev": 2.065, "hole_barrier_ev": 2.953, "r2scan_gap_at_one_k_point_ev": 2.094}, "mean_of_all_stacks": {"electron_barrier_ev": 2.239, "hole_barrier_ev": 2.779, "percent_with_a_gap": 100.0}, "partly_crystallised": false, "strongest_bragg_peak_of_the_cations": 0.191, "closest_pair_across_without_hydrogen": {"atoms": "S–O", "angstrom": 2.87}, "hydrogens_on_no_anion": 0, "oxygens_with_two_or_more_hydrogens": 0, "quench_ps": 13.8, "structure_from_learned_potential": {"lattice_angstrom": [[11.0, 0.0, 0.0], [-5.5, 9.526, 0.0], [0.0, 0.0, 26.96]], "sites_fractional": [["Mo", 0.1882, 0.6816, 0.0513], ["S", 0.8561, 0.35, 0.9943], ["S", 0.8551, 0.3488, 0.1094], ["Mo", 0.3562, 0.0171, 0.0509], ["S", 0.0208, 0.6829, 0.9944], ["S", 0.0227, 0.6823, 0.1098], ["Mo", 0.1896, 0.1832, 0.052], ["S", 0.8573, 0.8509, 0.9955], ["S", 0.8558, 0.85, 0.1101], ["Mo", 0.3551, 0.5155, 0.0518], ["S", 0.0229, 0.1828, 0.9945], ["S", 0.0231, 0.1838, 0.1098], ["Mo", 0.523, 0.8487, 0.0506], ["S", 0.1887, 0.5151, 0.9939], ["S", 0.1889, 0.5165, 0.1094], ["Mo", 0.5224, 0.3496, 0.0518], ["S", 0.188, 0.0164, 0.9943], ["S", 0.191, 0.0173, 0.1095], ["Mo", 0.6889, 0.6823, 0.0522], ["S", 0.3559, 0.3495, 0.9943], ["S", 0.3561, 0.3499, 0.1095], ["Mo", 0.8563, 0.0169, 0.0523], ["S", 0.5224, 0.6807, 0.9939], ["S", 0.5213, 0.6832, 0.1092], ["Mo", 0.6892, 0.183, 0.0515], ["S", 0.3552, 0.8488, 0.9931], ["S", 0.3576, 0.8504, 0.1072], ["Mo", 0.8551, 0.5156, 0.0521], ["S", 0.5234, 0.1842, 0.9937], ["S", 0.5223, 0.1826, 0.109], ["Mo", 0.0231, 0.8499, 0.0525], ["S", 0.6892, 0.5165, 0.9944], ["S", 0.6885, 0.5156, 0.1097], ["Mo", 0.0223, 0.3495, 0.0518], ["S", 0.6907, 0.0168, 0.9938], ["S", 0.6875, 0.0157, 0.109], ["O", 0.6977, 0.7973, 0.3689], ["O", 0.573, 0.7002, 0.8107], ["O", 0.4099, 0.4404, 0.7474], ["O", 0.713, 0.7296, 0.9028], ["O", 0.3092, 0.6325, 0.6356], ["O", 0.236, 0.6491, 0.2922], ["O", 0.6761, 0.805, 0.5258], ["Al", 0.2314, 0.6137, 0.3993], ["Al", 0.5578, 0.8204, 0.4847], ["O", 0.9729, 0.6471, 0.2459], ["Al", 0.8314, 0.2014, 0.3284], ["O", 0.6585, 0.3104, 0.385], ["Al", 0.8222, 0.5739, 0.7711], ["Al", 0.53, 0.2084, 0.4721], ["Al", 0.274, 0.0953, 0.5388], ["Hf", 0.0672, 0.3497, 0.7865], ["O", 0.116, 0.7737, 0.491], ["O", 0.4577, 0.476, 0.6442], ["O", 0.5592, 0.3832, 0.4683], ["O", 0.8803, 0.1712, 0.7809], ["Al", 0.7287, 0.8655, 0.306], ["O", 0.0968, 0.3125, 0.4695], ["Al", 0.1976, 0.4613, 0.5045], ["O", 0.137, 0.5545, 0.5451], ["O", 0.859, 0.2229, 0.686], ["O", 0.411, 0.131, 0.4199], ["Al", 0.5016, 0.1475, 0.355], ["O", 0.2758, 0.8169, 0.209], ["Al", 0.459, 0.6375, 0.6531], ["O", 0.8219, 0.0395, 0.3346], ["O", 0.0423, 0.4693, 0.7336], ["O", 0.9406, 0.5257, 0.6441], ["Al", 0.7722, 0.955, 0.5646], ["Al", 0.033, 0.9491, 0.6183], ["O", 0.8039, 0.0109, 0.6264], ["Hf", 0.429, 0.9824, 0.6904], ["O", 0.1368, 0.851, 0.2948], ["O", 0.8226, 0.9725, 0.7233], ["O", 0.8564, 0.6182, 0.5391], ["Al", 0.5381, 0.6539, 0.3895], ["Hf", 0.6908, 0.6273, 0.4884], ["O", 0.2861, 0.4447, 0.5563], ["O", 0.2678, 0.5824, 0.7775], ["O", 0.3961, 0.9461, 0.3408], ["O", 0.2114, 0.2385, 0.3882], ["O", 0.4021, 0.6895, 0.3709], ["Al", 0.0653, 0.2724, 0.4033], ["Al", 0.1233, 0.8728, 0.7181], ["Hf", 0.3152, 0.2158, 0.7474], ["O", 0.536, 0.6588, 0.455], ["Al", 0.6013, 0.4287, 0.404], ["O", 0.0672, 0.3923, 0.8558], ["Al", 0.968, 0.4031, 0.6755], ["O", 0.6272, 0.7537, 0.6255], ["O", 0.8988, 0.116, 0.53], ["O", 0.6485, 0.027, 0.5505], ["O", 0.0753, 0.1091, 0.6428], ["O", 0.8863, 0.9294, 0.8266], ["O", 0.7382, 0.5938, 0.4202], ["Al", 0.2236, 0.7086, 0.5061], ["O", 0.9801, 0.3329, 0.2896], ["O", 0.5163, 0.3037, 0.7103], ["Al", 0.808, 0.3406, 0.4228], ["Al", 0.173, 0.4641, 0.3078], ["Al", 0.4216, 0.4132, 0.5811], ["Al", 0.4709, 0.9758, 0.5582], ["Al", 0.588, 0.2658, 0.7661], ["Hf", 0.9679, 0.7012, 0.4193], ["Al", 0.1932, 0.5004, 0.599], ["O", 0.2539, 0.6016, 0.4624], ["O", 0.5932, 0.1188, 0.745], ["Al", 0.8387, 0.496, 0.587], ["Al", 0.2319, 0.1041, 0.4201], ["O", 0.2796, 0.0463, 0.704], ["O", 0.4076, 0.8208, 0.5183], ["Al", 0.1618, 0.736, 0.2559], ["Al", 0.7805, 0.9687, 0.3996], ["O", 0.5957, 0.9536, 0.6914], ["O", 0.5813, 0.5435, 0.5536], ["O", 0.3537, 0.2402, 0.5738], ["Al", 0.4427, 0.6128, 0.7686], ["O", 0.9167, 0.6812, 0.3498], ["O", 0.7309, 0.5878, 0.7173], ["O", 0.8898, 0.2634, 0.3882], ["O", 0.9301, 0.5099, 0.4369], ["Al", 0.4148, 0.7972, 0.3189], ["O", 0.9857, 0.6679, 0.7339], ["Al", 0.7134, 0.6823, 0.5913], ["Al", 0.993, 0.7995, 0.5272], ["O", 0.895, 0.7991, 0.4739], ["Al", 0.0077, 0.844, 0.8233], ["Al", 0.0226, 0.1293, 0.4853], ["O", 0.8776, 0.8508, 0.5784], ["O", 0.1673, 0.7248, 0.3886], ["Al", 0.8843, 0.6392, 0.6762], ["O", 0.5354, 0.6928, 0.7109], ["O", 0.1313, 0.938, 0.3951], ["O", 0.4107, 0.2196, 0.3278], ["O", 0.0605, 0.3564, 0.6309], ["O", 0.5695, 0.8523, 0.288], ["O", 0.7066, 0.2291, 0.4737], ["Al", 0.7757, 0.1958, 0.5297], ["O", 0.0105, 0.824, 0.6633], ["Al", 0.744, 0.0981, 0.7319], ["O", 0.8399, 0.6853, 0.8188], ["Al", 0.3428, 0.3283, 0.3387], ["O", 0.6517, 0.1498, 0.3149], ["O", 0.4257, 0.2039, 0.7984], ["O", 0.1467, 0.4454, 0.373], ["Al", 0.6943, 0.8759, 0.6772], ["Al", 0.9553, 0.1659, 0.646], ["Al", 0.5479, 0.4767, 0.7024], ["O", 0.6482, 0.9468, 0.4398], ["O", 0.1183, 0.7329, 0.8102], ["O", 0.7593, 0.577, 0.6255], ["O", 0.4269, 0.0841, 0.5195], ["Al", 0.1573, 0.6539, 0.7566], ["O", 0.4904, 0.4774, 0.3714], ["O", 0.75, 0.3992, 0.7824], ["Al", 0.2132, 0.8789, 0.3544], ["O", 0.8085, 0.335, 0.5668], ["O", 0.4168, 0.9736, 0.6183], ["O", 0.1266, 0.2073, 0.7691], ["O", 0.8359, 0.8205, 0.2749], ["O", 0.0985, 0.8941, 0.8787], ["Al", 0.7309, 0.7606, 0.8393], ["Al", 0.9433, 0.7584, 0.2931], ["O", 0.2724, 0.3906, 0.2949], ["O", 0.2539, 0.8089, 0.7181], ["O", 0.177, 0.1087, 0.4847], ["O", 0.1313, 0.9432, 0.5655], ["Al", 0.9503, 0.0338, 0.773], ["O", 0.9511, 0.0808, 0.4253], ["O", 0.0639, 0.9427, 0.7655], ["H", 0.6122, 0.0589, 0.2979], ["H", 0.9277, 0.6173, 0.2141], ["H", 0.9781, 0.3018, 0.2559], ["H", 0.335, 0.7833, 0.1963], ["H", 0.0945, 0.9666, 0.897], ["H", 0.7913, 0.7238, 0.9156], ["H", 0.9929, 0.3438, 0.8793], ["H", 0.1714, 0.7495, 0.8403]]}, "structure_after_r2scan": {"lattice_angstrom": [[11.0, 0.0, 0.0], [-5.5, 9.526, 0.0], [0.0, 0.0, 26.96]], "sites_fractional": [["Mo", 0.2476, 0.6854, 0.0579], ["S", 0.9145, 0.3527, 1.0], ["S", 0.9143, 0.3527, 0.1158], ["Mo", 0.4145, 0.0197, 0.0579], ["S", 0.0813, 0.6864, 0.9999], ["S", 0.0812, 0.6858, 0.1158], ["Mo", 0.2481, 0.1858, 0.0581], ["S", 0.9151, 0.8528, 0.0003], ["S", 0.9145, 0.8526, 0.116], ["Mo", 0.4146, 0.5195, 0.0584], ["S", 0.0816, 0.1859, 0.0001], ["S", 0.0812, 0.186, 0.1159], ["Mo", 0.5818, 0.8521, 0.0578], ["S", 0.2482, 0.5192, 0.0001], ["S", 0.2473, 0.519, 0.1161], ["Mo", 0.5815, 0.3529, 0.058], ["S", 0.2478, 0.0194, 0.9999], ["S", 0.2483, 0.0194, 0.1161], ["Mo", 0.7474, 0.6861, 0.0579], ["S", 0.4146, 0.353, 0.0002], ["S", 0.4148, 0.3525, 0.116], ["Mo", 0.9146, 0.0193, 0.058], ["S", 0.5801, 0.6847, 0.0001], ["S", 0.5816, 0.6862, 0.1162], ["Mo", 0.7475, 0.1857, 0.0579], ["S", 0.4147, 0.8524, 0.9999], ["S", 0.4155, 0.8525, 0.115], ["Mo", 0.9143, 0.5196, 0.0578], ["S", 0.5812, 0.1862, 0.9999], ["S", 0.5811, 0.1859, 0.1158], ["Mo", 0.0817, 0.8531, 0.0581], ["S", 0.7477, 0.5201, 0.9997], ["S", 0.7482, 0.5198, 0.1159], ["Mo", 0.0813, 0.3526, 0.058], ["S", 0.7481, 0.0191, 0.9999], ["S", 0.7479, 0.0191, 0.1159], ["O", 0.6894, 0.7967, 0.3669], ["O", 0.5399, 0.6761, 0.8167], ["O", 0.3672, 0.4121, 0.7569], ["O", 0.7136, 0.749, 0.9045], ["O", 0.2994, 0.6412, 0.6334], ["O", 0.2232, 0.6478, 0.2896], ["O", 0.6567, 0.7993, 0.5281], ["Al", 0.2236, 0.6163, 0.3962], ["Al", 0.5457, 0.8175, 0.4837], ["O", 0.9811, 0.6654, 0.2398], ["Al", 0.8197, 0.2006, 0.326], ["O", 0.6472, 0.311, 0.382], ["Al", 0.794, 0.5645, 0.7695], ["Al", 0.5167, 0.2078, 0.47], ["Al", 0.2605, 0.094, 0.5371], ["Hf", 0.0445, 0.3409, 0.7864], ["O", 0.1028, 0.7744, 0.4878], ["O", 0.4333, 0.4729, 0.644], ["O", 0.5478, 0.3833, 0.4658], ["O", 0.8531, 0.1627, 0.7782], ["Al", 0.7213, 0.8658, 0.304], ["O", 0.0905, 0.3165, 0.4664], ["Al", 0.1873, 0.4639, 0.5027], ["O", 0.127, 0.558, 0.543], ["O", 0.8393, 0.2212, 0.6828], ["O", 0.3992, 0.1325, 0.4176], ["Al", 0.4913, 0.1486, 0.3519], ["O", 0.3243, 0.8645, 0.2283], ["Al", 0.4416, 0.6375, 0.6559], ["O", 0.8103, 0.0392, 0.3332], ["O", 0.0169, 0.4618, 0.7334], ["O", 0.915, 0.5221, 0.6435], ["Al", 0.7661, 0.9624, 0.5586], ["Al", 0.0196, 0.9475, 0.6164], ["O", 0.7906, 0.0262, 0.6194], ["Hf", 0.4075, 0.9666, 0.6888], ["O", 0.1302, 0.856, 0.2946], ["O", 0.8244, 0.9804, 0.7147], ["O", 0.8417, 0.6187, 0.5357], ["Al", 0.5274, 0.656, 0.3872], ["Hf", 0.6766, 0.6195, 0.4866], ["O", 0.2696, 0.4429, 0.5555], ["O", 0.2322, 0.5662, 0.7827], ["O", 0.3892, 0.9485, 0.3398], ["O", 0.2009, 0.2396, 0.3854], ["O", 0.3932, 0.693, 0.367], ["Al", 0.0561, 0.2754, 0.4004], ["Al", 0.1035, 0.8629, 0.7164], ["Hf", 0.2847, 0.1943, 0.7483], ["O", 0.5254, 0.659, 0.453], ["Al", 0.5881, 0.4278, 0.4009], ["O", 0.0314, 0.3661, 0.8563], ["Al", 0.9471, 0.4026, 0.6743], ["O", 0.6132, 0.7529, 0.6304], ["O", 0.8887, 0.1222, 0.5254], ["O", 0.6368, 0.0288, 0.5455], ["O", 0.0602, 0.11, 0.638], ["O", 0.8578, 0.9173, 0.8207], ["O", 0.7259, 0.5917, 0.4177], ["Al", 0.211, 0.7097, 0.5029], ["O", 0.9678, 0.3316, 0.2874], ["O", 0.4831, 0.303, 0.7114], ["Al", 0.7964, 0.3415, 0.4197], ["Al", 0.1606, 0.4643, 0.3046], ["Al", 0.4049, 0.4115, 0.5815], ["Al", 0.4595, 0.975, 0.5554], ["Al", 0.5601, 0.2585, 0.763], ["Hf", 0.9547, 0.6999, 0.4161], ["Al", 0.1824, 0.5056, 0.5978], ["O", 0.2424, 0.6026, 0.4597], ["O", 0.571, 0.1185, 0.7365], ["Al", 0.8183, 0.4982, 0.5855], ["Al", 0.2204, 0.1056, 0.4179], ["O", 0.262, 0.0332, 0.7002], ["O", 0.3955, 0.8205, 0.5156], ["Al", 0.1662, 0.7515, 0.2543], ["Al", 0.7723, 0.9672, 0.398], ["O", 0.5782, 0.9359, 0.6941], ["O", 0.563, 0.5412, 0.552], ["O", 0.3412, 0.2396, 0.5717], ["Al", 0.404, 0.5858, 0.7762], ["O", 0.9062, 0.6776, 0.3461], ["O", 0.7027, 0.5771, 0.7159], ["O", 0.8794, 0.2652, 0.3854], ["O", 0.9193, 0.51, 0.4342], ["Al", 0.4059, 0.8001, 0.3133], ["O", 0.9602, 0.6629, 0.733], ["Al", 0.6922, 0.6891, 0.5885], ["Al", 0.9794, 0.7992, 0.5238], ["O", 0.8794, 0.7989, 0.4711], ["Al", 0.9825, 0.8348, 0.8208], ["Al", 0.0148, 0.1342, 0.4824], ["O", 0.8628, 0.8574, 0.5769], ["O", 0.1575, 0.7262, 0.3869], ["Al", 0.8569, 0.6361, 0.675], ["O", 0.4875, 0.6425, 0.7168], ["O", 0.1203, 0.9391, 0.3932], ["O", 0.4017, 0.2231, 0.3255], ["O", 0.0479, 0.3627, 0.6307], ["O", 0.5628, 0.8499, 0.2851], ["O", 0.6936, 0.2301, 0.4704], ["Al", 0.7627, 0.2002, 0.5269], ["O", 0.9917, 0.8208, 0.6617], ["Al", 0.7236, 0.0987, 0.7292], ["O", 0.8139, 0.6753, 0.8178], ["Al", 0.3319, 0.3305, 0.3358], ["O", 0.6419, 0.153, 0.3114], ["O", 0.3987, 0.178, 0.7969], ["O", 0.1367, 0.4474, 0.37], ["Al", 0.7009, 0.9026, 0.6677], ["Al", 0.9453, 0.172, 0.6439], ["Al", 0.5096, 0.4774, 0.7075], ["O", 0.6424, 0.9441, 0.4394], ["O", 0.0897, 0.7236, 0.811], ["O", 0.7449, 0.5864, 0.6216], ["O", 0.4136, 0.0831, 0.5174], ["Al", 0.1286, 0.643, 0.758], ["O", 0.4779, 0.4788, 0.3695], ["O", 0.7216, 0.3896, 0.7813], ["Al", 0.2067, 0.8819, 0.3538], ["O", 0.7893, 0.3374, 0.5642], ["O", 0.4083, 0.9676, 0.6163], ["O", 0.0979, 0.196, 0.7682], ["O", 0.8322, 0.8254, 0.273], ["O", 0.065, 0.8869, 0.878], ["Al", 0.7071, 0.751, 0.8399], ["Al", 0.939, 0.7622, 0.2904], ["O", 0.2621, 0.3929, 0.2922], ["O", 0.231, 0.7949, 0.7189], ["O", 0.1657, 0.1091, 0.4826], ["O", 0.1168, 0.94, 0.5633], ["Al", 0.9285, 0.0288, 0.7698], ["O", 0.9433, 0.084, 0.4224], ["O", 0.0532, 0.941, 0.7644], ["H", 0.6006, 0.0656, 0.2924], ["H", 0.9353, 0.6329, 0.2082], ["H", 0.9589, 0.3086, 0.2524], ["H", 0.3732, 0.8506, 0.2012], ["H", 0.06, 0.9596, 0.8958], ["H", 0.8066, 0.7738, 0.9155], ["H", 0.9578, 0.3138, 0.8797], ["H", 0.1399, 0.737, 0.8417]]}, "definitions": "The barrier for holes is the channel's valence edge less the insulator's, and that for electrons is the insulator's conduction edge less the channel's. By our own rule, the glass's valence edge passes over one filled level for every 20 anions, which in oxides usually puts it 0.2 to 0.7 eV under the highest, and with nitrogen can put it further. Its conduction edge passes over up to as many empty levels that are spread over fewer than ten atoms.", "run_times": ["r²SCAN and HSE06 on the channel in our DFT code, 2 runs (3 to 12 atoms): 8 to 30 s each on 16 vCPUs (AMD EPYC, Intel Xeon).", "melt, quench and vibrations of the glass with PET-MAD, 6 runs (120 atoms): 1,011 to 3,952 s each on 4 vCPUs (AMD EPYC, Intel Xeon).", "r²SCAN relaxation of the glass in our DFT code, 6 runs (120 atoms): 106 to 282 s each on 16 vCPUs (AMD EPYC, Intel Xeon).", "levels of the glass in our DFT code, once with HSE06 and twice with dielectric-dependent PBE0, 6 runs (120 atoms): 231 to 403 s each on 16 vCPUs (AMD EPYC, Intel Xeon).", "melt and quench of the film with PET-MAD, 16 runs (142 atoms): 1,057 to 2,315 s each on 4 vCPUs (AMD EPYC, Intel Xeon).", "relaxation of the sheet on the film with PET-MAD and D3, 16 runs (178 atoms): 327 to 498 s each on 4 vCPUs (Intel Xeon).", "r²SCAN+rVV10 relaxation of the stack in our DFT code, 16 runs (178 atoms): 44 to 148 s each on 16 vCPUs (AMD EPYC, Intel Xeon)."]}